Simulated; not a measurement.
{"material": "amorphous Zr₂Al₂O₇", "defect": "O vacancy", "method": "These results are calculated by density functional theory, in the hybrid HSE06 unless a key names another functional. The film is modelled by 6 periodic cells, with no surface, which were chosen from 8 for a low energy and a wide gap. First the learned potential PET-MAD-S 1.6 quenched them from the melt at about 60 K/ps, with springs to keep hot anions from pairing. r²SCAN then aged each by keeping whichever of over 100 local disturbances lowered it, and r²SCAN+rVV10 relaxed it to zero stress. Plain r²SCAN then relaxed its atoms once more. Each site is a random O atom of a cell. The film only relaxes about the defect, and isn't melted or annealed with it. The search can move the defect by a bond or more, and to another place at each charge. Our plane-wave PAW DFT code relaxed each charge at fixed volume and spin, first in r²SCAN (500 eV) from distorted starts and from the neighbouring charges' structures, and then in HSE06 (450 eV) from the best of those, at Γ. Spin–orbit coupling and zero-point motion are left out. Charged cells have Kumagai and Oba's correction, and vertical levels that of Gake et al., both in our own code, with the film's dielectric constants from perturbation theory in r²SCAN, at Γ in one to three of its cells.", "known_error": "In our tests, mostly on vacancies, H and main-group guests in oxides and nitrides, a site's thermodynamic level in HSE06 moved by 0.05 eV in VASP at the same structures (root mean square), by 0.2 in a cell four times as large, and by 0.2 with 60% more starts, which moved a mean of six sites by 0.1. Most hardly moved, and a few by 1 eV or more. Those starts moved HSE06's vertical levels by 0.4 eV, and formation energies in both HSE06 and r²SCAN by 0.2, apart from two sites in Si₃N₄. Where we compared them, HSE06's gaps of such cells lay from about 1.5 eV under measured ones (SiO₂ and AlN) to about 1 over (Nb₂O₅), so whether a level near an edge is in a real film's gap isn't settled.", "check_against_measurements": "In HSE06, eleven vertical levels in amorphous oxides were 0.9 eV from measured absorption, photoemission and detrapping energies (root mean square), which misses our bar of 0.6, though an absorption also has the attraction that these leave out. The error in a change was 1.2 eV, against 2.1 for predicting none. HSE06's thermodynamic levels in two silicate glasses failed against redox potentials in melts: under 80% of pairs were in order, and changes were worse than predicting none. A melt compensates each charge and these cells don't, and the errors follow the defect's charge, by about 1 eV for each unit.", "definitions": "A level is the Fermi level at which two relaxed charges are equal in energy, whatever barrier lies between them. A vertical level keeps the atoms of its first charge, and has no attraction between electron and hole. Each method's edges are its own highest filled and lowest empty levels of the same cell with nothing added. They can be tail states, and they and the film's own traps can lie on the miscoordinated atoms that a fast quench leaves. U is the level at which a charge gains an electron less that at which it loses one. It is given only at sites where every carrier is on or beside the defect, so its mean needn't be the difference of the mean levels. A carrier counts as spread if under about half of it lies in a sphere of 15 atoms' volume. So small a cell can't hold a shallow, hydrogen-like state. A state with no unpaired electron is spin-restricted. Each method has its own state of each charge, which is the lowest that it found, except that one with a spread carrier has to be 0.7 eV lower to count, and one with a carrier trapped elsewhere 0.5 eV. Charges that weren't tried can be lower, as the film itself can trap further carriers. A bond is any contact within 0.45 Å of the covalent radii's sum that no third atom bridges at over 80°. Formation energies have the Fermi level at the method's own valence edge, and exchange atoms with O₂ molecules. They leave out what the glass itself gained, where undoing the defect shows a gain. That as first relaxed is of the vacancy where it was made, with no search.", "charges_tried": ["+2", "+1", "0", "−1", "−2"], "sites": 6, "levels": [{"charges": "+2/+1", "above_valence_edge_in_hse06_ev": {"mean": 4.01, "standard_deviation": 0.51, "sites": 6}, "below_conduction_edge_in_hse06_ev": {"mean": 1.26, "standard_deviation": 0.34, "sites": 6}, "above_valence_edge_by_site_in_hse06_ev": [4.52, 4.64, 3.57, 4.1, 3.35, 3.91], "above_valence_edge_in_r2scan_ev": {"mean": 3.15, "standard_deviation": 0.49, "sites": 6}}, {"charges": "+1/0", "above_valence_edge_in_hse06_ev": {"mean": 4.03, "standard_deviation": 0.2, "sites": 6}, "below_conduction_edge_in_hse06_ev": {"mean": 1.24, "standard_deviation": 0.4, "sites": 6}, "above_valence_edge_by_site_in_hse06_ev": [3.78, 3.79, 4.11, 4.26, 4.14, 4.09], "above_valence_edge_in_r2scan_ev": {"mean": 3.24, "standard_deviation": 0.19, "sites": 6}}, {"charges": "0/−1", "above_valence_edge_in_hse06_ev": {"mean": 4.76, "standard_deviation": 0.3, "sites": 6}, "below_conduction_edge_in_hse06_ev": {"mean": 0.51, "standard_deviation": 0.24, "sites": 6}, "above_valence_edge_by_site_in_hse06_ev": [5.13, 4.49, 4.53, 4.91, 4.47, 5.04], "above_valence_edge_where_all_carriers_are_on_or_beside_the_defect_in_hse06_ev": {"mean": 4.82, "standard_deviation": 0.3, "sites": 5}, "above_valence_edge_in_r2scan_ev": {"mean": 4.02, "standard_deviation": 0.22, "sites": 6}, "notes_on_hse06": ["At 1 of the 6 sites a carrier lies mainly on the film's atoms beyond the defect's first neighbours at charge −1, in a trap that the film has anyway or that the defect made, or the defect has moved."]}, {"charges": "−1/−2", "above_valence_edge_in_hse06_ev": {"mean": 4.82, "standard_deviation": 0.47, "sites": 6}, "below_conduction_edge_in_hse06_ev": {"mean": 0.45, "standard_deviation": 0.45, "sites": 6}, "above_valence_edge_by_site_in_hse06_ev": [5.44, 4.5, 5.07, 4.1, 4.79, 5.04], "above_valence_edge_where_all_carriers_are_on_or_beside_the_defect_in_hse06_ev": {"mean": 4.89, "standard_deviation": 0.5, "sites": 5}, "above_valence_edge_in_r2scan_ev": {"mean": 3.94, "standard_deviation": 0.52, "sites": 6}, "notes_on_hse06": ["At 1 of the 6 sites a carrier lies mainly on the film's atoms beyond the defect's first neighbours at charge −1 and −2, in a trap that the film has anyway or that the defect made, or the defect has moved.", "At 1 of the 6 sites it lies above the conduction edge, so charge −2 is at best metastable."]}, {"charges": "+2/0", "above_valence_edge_in_hse06_ev": {"mean": 4.02, "standard_deviation": 0.19, "sites": 6}, "below_conduction_edge_in_hse06_ev": {"mean": 1.25, "standard_deviation": 0.16, "sites": 6}, "above_valence_edge_by_site_in_hse06_ev": [4.15, 4.22, 3.84, 4.18, 3.75, 4.0], "above_valence_edge_in_r2scan_ev": {"mean": 3.19, "standard_deviation": 0.18, "sites": 6}}, {"charges": "0/−2", "above_valence_edge_in_hse06_ev": {"mean": 4.79, "standard_deviation": 0.32, "sites": 6}, "below_conduction_edge_in_hse06_ev": {"mean": 0.48, "standard_deviation": 0.27, "sites": 6}, "above_valence_edge_by_site_in_hse06_ev": [5.29, 4.5, 4.8, 4.51, 4.63, 5.04], "above_valence_edge_where_all_carriers_are_on_or_beside_the_defect_in_hse06_ev": {"mean": 4.85, "standard_deviation": 0.31, "sites": 5}, "above_valence_edge_in_r2scan_ev": {"mean": 3.98, "standard_deviation": 0.3, "sites": 6}, "notes_on_hse06": ["At 1 of the 6 sites a carrier lies mainly on the film's atoms beyond the defect's first neighbours at charge −2, in a trap that the film has anyway or that the defect made, or the defect has moved."]}], "vertical_levels": [{"from_charge": "+2", "to_charge": "+1", "above_valence_edge_in_hse06_ev": {"mean": 4.83, "standard_deviation": 0.23, "sites": 2}, "below_conduction_edge_in_hse06_ev": {"mean": 0.38, "standard_deviation": 0.09, "sites": 2}, "above_valence_edge_by_site_in_hse06_ev": [null, null, null, null, 4.66, 4.99], "notes_on_hse06": ["At 4 of the 6 sites there is no value, as a carrier lay away from the defect, the orbital nearest the gap wasn't the defect's, the changed state wasn't found on it, or a calculation failed. The mean leaves such sites out."]}, {"from_charge": "+1", "to_charge": "+2", "above_valence_edge_in_hse06_ev": {"mean": 2.46, "standard_deviation": 0.45, "sites": 6}, "below_conduction_edge_in_hse06_ev": {"mean": 2.81, "standard_deviation": 0.37, "sites": 6}, "above_valence_edge_by_site_in_hse06_ev": [3.1, 2.12, 2.18, 2.85, 1.94, 2.56]}, {"from_charge": "+1", "to_charge": "0", "above_valence_edge_in_hse06_ev": {"mean": 5.06, "standard_deviation": 0.1, "sites": 4}, "below_conduction_edge_in_hse06_ev": {"mean": 0.22, "standard_deviation": 0.17, "sites": 4}, "above_valence_edge_by_site_in_hse06_ev": [null, 5.17, 4.96, 5.1, null, 5.0], "notes_on_hse06": ["At 2 of the 6 sites there is no value, as a carrier lay away from the defect, the orbital nearest the gap wasn't the defect's, the changed state wasn't found on it, or a calculation failed. The mean leaves such sites out."]}, {"from_charge": "0", "to_charge": "+1", "above_valence_edge_in_hse06_ev": {"mean": 2.78, "standard_deviation": 0.66, "sites": 6}, "below_conduction_edge_in_hse06_ev": {"mean": 2.49, "standard_deviation": 0.85, "sites": 6}, "above_valence_edge_by_site_in_hse06_ev": [2.23, 1.71, 3.15, 3.31, 3.27, 3.03]}, {"from_charge": "−1", "to_charge": "0", "above_valence_edge_in_hse06_ev": {"mean": 3.85, "standard_deviation": 0.26, "sites": 5}, "below_conduction_edge_in_hse06_ev": {"mean": 1.39, "standard_deviation": 0.14, "sites": 5}, "above_valence_edge_by_site_in_hse06_ev": [4.17, null, 3.49, 3.95, 3.7, 3.95], "notes_on_hse06": ["At 1 of the 6 sites there is no value, as a carrier lay away from the defect, the orbital nearest the gap wasn't the defect's, the changed state wasn't found on it, or a calculation failed. The mean leaves such sites out."]}, {"from_charge": "−1", "to_charge": "−2", "above_valence_edge_in_hse06_ev": {"mean": 5.4, "sites": 1}, "below_conduction_edge_in_hse06_ev": {"mean": -0.42, "sites": 1}, "above_valence_edge_by_site_in_hse06_ev": [null, null, null, null, 5.4, null], "notes_on_hse06": ["At 5 of the 6 sites there is no value, as a carrier lay away from the defect, the orbital nearest the gap wasn't the defect's, the changed state wasn't found on it, or a calculation failed. The mean leaves such sites out.", "At 1 of the 6 sites it lies within the conduction band."]}, {"from_charge": "−2", "to_charge": "−1", "above_valence_edge_in_hse06_ev": {"mean": 4.04, "standard_deviation": 0.18, "sites": 4}, "below_conduction_edge_in_hse06_ev": {"mean": 1.22, "standard_deviation": 0.42, "sites": 4}, "above_valence_edge_by_site_in_hse06_ev": [3.78, null, 4.15, null, 4.12, 4.11], "notes_on_hse06": ["At 2 of the 6 sites there is no value, as a carrier lay away from the defect, the orbital nearest the gap wasn't the defect's, the changed state wasn't found on it, or a calculation failed. The mean leaves such sites out."]}], "u_by_charge_in_hse06_ev": {"+1": {"mean": 0.01, "standard_deviation": 0.67, "sites": 6}, "0": {"mean": 0.74, "standard_deviation": 0.42, "sites": 5}, "−1": {"mean": 0.07, "standard_deviation": 0.53, "sites": 5}}, "neutral_formation_energy_as_first_relaxed_in_hse06_ev": {"mean": 6.17, "standard_deviation": 0.36, "sites": 6}, "neutral_formation_energy_as_first_relaxed_in_r2scan_ev": {"mean": 6.31, "standard_deviation": 0.39, "sites": 6}, "states_in_hse06": [{"charge": "+2", "sites_where_it_is_the_lowest_of_the_charges_tried_somewhere_in_the_gap": 6, "sites_by_unpaired_electrons": {"0": 6}, "formation_energy_in_hse06_ev": {"mean": -2.0, "standard_deviation": 0.67, "sites": 6}, "formation_energy_in_r2scan_ev": {"mean": -0.14, "standard_deviation": 0.6, "sites": 6}}, {"charge": "+1", "sites_by_where_its_carriers_lie": {"on or beside the defect": 6}, "sites_where_it_is_the_lowest_of_the_charges_tried_somewhere_in_the_gap": 4, "sites_by_unpaired_electrons": {"1": 6}, "sites_by_element_with_most_spin": {"Zr": 5, "Al": 1}, "formation_energy_in_hse06_ev": {"mean": 2.01, "standard_deviation": 0.39, "sites": 6}, "formation_energy_in_r2scan_ev": {"mean": 3.01, "standard_deviation": 0.37, "sites": 6}}, {"charge": "0", "sites_by_where_its_carriers_lie": {"on or beside the defect": 6}, "sites_where_it_is_the_lowest_of_the_charges_tried_somewhere_in_the_gap": 6, "sites_by_unpaired_electrons": {"0": 6}, "formation_energy_in_hse06_ev": {"mean": 6.04, "standard_deviation": 0.35, "sites": 6}, "formation_energy_in_r2scan_ev": {"mean": 6.25, "standard_deviation": 0.32, "sites": 6}}, {"charge": "−1", "sites_by_where_its_carriers_lie": {"on or beside the defect": 5, "some trapped elsewhere in the film": 1}, "sites_where_it_is_the_lowest_of_the_charges_tried_somewhere_in_the_gap": 5, "sites_by_unpaired_electrons": {"1": 6}, "sites_by_element_with_most_spin": {"Zr": 6}, "formation_energy_in_hse06_ev": {"mean": 10.8, "standard_deviation": 0.51, "sites": 6}, "formation_energy_in_r2scan_ev": {"mean": 10.27, "standard_deviation": 0.39, "sites": 6}}, {"charge": "−2", "sites_by_where_its_carriers_lie": {"on or beside the defect": 5, "some trapped elsewhere in the film": 1}, "sites_where_it_is_the_lowest_of_the_charges_tried_somewhere_in_the_gap": 5, "sites_by_unpaired_electrons": {"0": 6}, "formation_energy_in_hse06_ev": {"mean": 15.63, "standard_deviation": 0.91, "sites": 6}, "formation_energy_in_r2scan_ev": {"mean": 14.2, "standard_deviation": 0.87, "sites": 6}}], "film": {"cells": 6, "atoms_in_a_cell": {"Al": 20, "O": 70, "Zr": 20}, "atoms_of_all_its_cells_by_number_of_bonds_in_r2scan": {"Al": {"4": 47, "5": 56, "6": 17}, "O": {"2": 7, "3": 295, "4": 111, "5": 7}, "Zr": {"5": 6, "6": 38, "7": 58, "8": 18}}, "density_in_r2scan_rvv10_g_per_cm3": 4.6, "static_dielectric_constant_in_r2scan": 15.85, "electronic_dielectric_constant_in_r2scan": 3.96, "gap_in_hse06_ev": 5.27, "gap_in_r2scan_ev": 4.08, "cells_found_to_trap_one_hole_stably_with_nothing_added_in_hse06": "6 of 6", "level_of_that_hole_above_valence_edge_in_hse06_ev": {"mean": 0.92, "standard_deviation": 0.11, "sites": 6}, "cells_found_to_trap_one_electron_stably_with_nothing_added_in_hse06": "6 of 6", "level_of_that_electron_above_valence_edge_in_hse06_ev": {"mean": 4.69, "standard_deviation": 0.18, "sites": 6}}, "run_times": ["a batch of r²SCAN relaxations in our DFT code, 176 runs (109 to 110 atoms): 10 to 812 s each on 16 vCPUs (AMD EPYC, Intel Xeon).", "a batch of HSE06 relaxations in our DFT code, 44 runs (2 to 110 atoms): 22 to 412 s each on 16 vCPUs (AMD EPYC, Intel Xeon).", "a batch of HSE06 single points in our DFT code, 6 runs (109 atoms): 122 to 422 s each on 16 vCPUs (AMD EPYC)."]}